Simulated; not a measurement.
{"formula": "Y12Co5Sn", "space_group": "Immm", "property": "Mössbauer parameters", "of": {"nucleus": "119Sn"}, "method": {"name": "r²SCAN", "program": "dft", "known_error": "In our tests its isomer shifts missed 27 measured ones by 0.12 mm/s on average, and its splittings were typically a quarter off, and too large for tin(II)."}, "notes": ["The parameters are for atoms at rest. Velocities are for the γ ray of 23.87 keV. The splitting has the sign of eQVzz, for the excited level's tabulated quadrupole moment Q of −132 mb (Stone, IAEA, INDC(NDS)-0833, 2021).", "The hyperfine field rests on the calculated magnetic order, leaves out its orbital and dipolar parts, and isn't given as a value. At Sb in Pd₂MnSb it was 15% too large (Phys. Rev. C 13, OSTI 7362589).", "The isomer shift is against CaSnO₃ or SnO₂, from the density at the nucleus by a straight line that is fitted to the measured shifts of 27 sites. How well it ranks similar crystals hasn't been tested.", "Spin–orbit coupling is left out, which can move the gradients at and beside Sn. In our tests it moved some heavy elements' by next to nothing, and Bi's in Bi₂Se₃ by over half.", "The gradients are those of the magnetic state, whose order, uneven filling of the orbitals or slight distortion can give a site a gradient or an asymmetry that the structure's symmetry forbids.", "The remaining notes are on the crystal's structure and ground state.", "r²SCAN can give a metal moments that are too large, or that the real one lacks, and can choose the wrong order."], "structure": {"cell": {"a": 9.458, "b": 9.548, "c": 9.903}, "sites": [["Y", "8l", 0, 0.1966, 0.2126], ["Y", "8m", 0.304, 0, 0.3144], ["Y", "8n", 0.2892, 0.1835, 0], ["Co", "2a", 0, 0, 0], ["Co", "4g", 0, 0.3822, 0], ["Co", "4j", 0.5, 0, 0.1092], ["Sn", "2c", 0.5, 0.5, 0]], "relaxed_in": "r²SCAN", "starting_structure": "a calculated one from the Alexandria database"}, "values": {"sites": {"Sn": {"isomer_shift_mm_per_s": 1.67, "quadrupole_splitting_mm_per_s": -0.36, "Vzz_1e21_V_per_m2": 3.9, "asymmetry": 0.79, "Vzz_axis": "along b", "contact_hyperfine_field_T": null}}}, "ground_state": {"method": "r²SCAN", "program": "dft", "energy_above_hull_meV_per_atom": 0, "magnetic_order": "antiferromagnetic"}, "notes_on_the_results": {"notes": ["At Sn the calculation gives a contact hyperfine field of size 1.4 T.", "By Löwdin's projections, Sn's valence shell holds 1.39 s and 3.43 p electrons, of which the p orbital along the axis of Vzz holds 1.14 electrons, and the two across it 1.14 each on average. These counts move charge from anions to cations, so they compare only between sites with like neighbours, and to about 0.03 electron. In our tests an imbalance of under 0.2 electron followed the gradient poorly. In a few test crystals an s electron was worth about +3.6 mm/s of shift, and a p electron −0.4."]}, "run_times": {"this_property": ["r²SCAN single point with electric field gradients, 2 runs (36 atoms, spin-polarised): 3.5 min (54 k-points) and 5.4 min (108 k-points) on 16 vCPUs (AMD EPYC).", "r²SCAN single point (36 atoms, 96 k-points, spin-polarised): 6.6 min on 16 vCPUs (AMD EPYC).", "Together these used 4.1 vCPU-hours."]}}